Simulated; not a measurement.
{"formula": "Na5CrCl8", "space_group": "Cmmm", "property": "band gap", "method": {"name": "HSE06, without phonons or spin–orbit coupling", "program": "dft", "known_error": "In our tests on 44 magnetic insulators of 3d metals, HSE06 missed the measured gap, mostly an edge of absorption, by 0.7 eV on average, and was usually too wide."}, "notes": ["The least direct gap is taken within one spin.", "HSE06's band edges were sought on its k-mesh, at points where the ground state's bands lie at or near their edges, and where its own levels pointed to a narrower gap. So a place that symmetry doesn't fix is usually taken from those bands, and is only rough.", "Excitations within a partly filled d shell can absorb light far below this gap.", "Coordinates of k are in the reciprocal axes of the conventional cell.", "The remaining notes are on the crystal's structure and ground state.", "r²SCAN+U+rVV10 can choose the wrong magnetic order, or give one to a crystal that really has none."], "caution": "The crystal's structure or ground state is in some doubt; see the notes after the results.", "values": {"band_gap_eV": 4.24, "gap_type": "between opposite spins", "valence_top_at": "zone-boundary point k = (0, 0, 0.5)", "conduction_bottom_at": "zone-boundary point k = (0, 1, 0)", "least_direct_gap_eV": 4.37, "least_direct_gap_at": "near k = (0, 0, 0.33)", "sizes_of_the_largest_moments_within_atomic_spheres_μB": {"Cr": 2.79}}, "structure": {"cell": {"a": 7.763, "b": 10.914, "c": 7.816}, "sites": [["Na", "2a", 0, 0, 0], ["Na", "8m", 0.25, 0.25, 0.2427], ["Cr", "2d", 0, 0, 0.5], ["Cl", "4i", 0, 0.2505, 0], ["Cl", "4j", 0, 0.2187, 0.5], ["Cl", "8o", 0.2173, 0, 0.287]], "relaxed_in": "r²SCAN+U+rVV10 (U = 1 eV on Cr)", "starting_structure": "a calculated one, made by putting other elements into a structure from the Materials Project or the Crystallography Open Database and relaxing it with the learned potential PET-OMat"}, "ground_state": {"method": "r²SCAN+U+rVV10", "program": "dft", "energy_above_hull_meV_per_atom": 12, "band_gap_eV": 3.05, "magnetic_order": "ferromagnetic", "kind_of_order_is_decided_in_this_method": false}, "notes_on_the_results": {"notes": ["The valence top is in the minority spin, and the conduction bottom in the other.", "The remaining notes are on the crystal's structure and ground state.", "The magnetic order is undecided, since the lowest states are too close to rank with confidence."]}, "run_times": {"this_property": ["HSE06 single point with band energies (14 atoms, 3×3×3 k-mesh, bands at 6 k-points, spin-polarised): 17 s on 16 vCPUs (Intel Xeon)."]}}